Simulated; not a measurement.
{"title": "Nb dissolved in orthorhombic MoN", "series": ["Guests in orthorhombic MoN, between the sites", "Guests in orthorhombic MoN, on the Mo site", "Nb in conducting nitrides, between the sites", "Nb in conducting nitrides, on a metal's site"], "method": "Plane-wave PAW DFT in our DFT code, in a neutral periodic cell of the ideal crystal, of fixed size, at 0 K, with no zero-point energy or spin–orbit coupling. The learned potential PET-OMat-S 1.0 proposed starting structures, and gives none of the values. r²SCAN relaxed them with quicker settings: a 2×2×2 k-mesh, a smearing of 0.2 eV, coarser grids, larger cores for a host's late metals, and plane waves that fade out around 390 eV. r²SCAN's energies are single points at those structures, on a 7×7×6 mesh (interpolated from a coarser one) with that cutoff at 510 eV and a search for lower electronic and magnetic states, and are extrapolated from a smearing of 0.1 eV to none. PBEsol, RPBE and optB86b-vdW gave single points on the coarse mesh, with spin only where r²SCAN has moments and with those structures stretched to each one's own lattice, and take r²SCAN's correction for the mesh.", "definitions": "A solution energy is that of putting one guest atom in the crystal, and is positive where that costs energy. The guest comes from body-centred cubic Nb. A removed host atom goes to a reservoir at either of two limits. Each is where the host meets that pure element (body-centred cubic Mo; N₂ gas) or, if that comes first, where the other element's vacancies cost nothing. Each method has its own limits, which are named as in r²SCAN. These are outer bounds, which ignore antisites, the host's other compounds and any that the guest would form. A relaxation volume is by how much the defect would swell the crystal at a fixed shape (which the bulk modulus also assumes), from the cell's pressure. The strain energy is roughly what that swelling would take off the solution energy, and hasn't been taken off. A route's highest saddle includes the making of any vacancy, and so is its activation energy in equilibrium, along its easiest direction. Routes and sites that aren't listed aren't compared, and may be lower.", "known_errors": "These solution energies haven't been checked against measurements. Interstitials' barriers in compounds haven't been checked against measurements. In compounds, activation energies were on average 51% off the measured ones, and 9 of 10 were too high. That misses our mark for the values. In tests, a final mesh 1.6 times as dense moved 9 solution energies by 0.03 eV on average (0.9% of their size, and 0.06 eV at most). Cells of twice the size moved 15 solution energies by 0.05 eV on average (1.4% of their size, and 0.19 eV at most). VASP in our DFT code's place moved 9 solution energies by 0.01 eV on average (0.3% of their size, and 0.03 eV at most).", "doubts": ["Some of these results are doubtful; see the notes after them."], "host": {"name": "orthorhombic MoN", "structure": "MnP type, a distortion of the NiAs stacking, as a model of the hexagonal δ phase, which is unstable at 0 K in r²SCAN", "space_group": "Pnma (62)", "r²SCAN lattice constants, Å": [5.619, 2.854, 5.016], "r²SCAN bulk modulus, GPa": 355, "supercell": "96 sites, at least 10.24 Å from their images", "formation energy, eV per atom": {"r²SCAN": -0.51, "PBEsol": -0.61, "RPBE": -0.22, "optB86b-vdW": -0.59}, "r²SCAN mean Bader charges, e": {"Mo": 1.48, "N": -1.48}, "r²SCAN chemical potentials, in eV from the pure elements'": {"Mo-rich": {"Mo": 0.0, "N": -1.03}, "N-rich": {"Mo": -1.03, "N": 0.0}}}, "sites": {"on the Mo site": {"solution energy, eV": {"against pure Mo": {"r²SCAN": -1.25, "PBEsol": -1.14, "RPBE": -1.17, "optB86b-vdW": -1.17}, "Mo-rich": {"r²SCAN": -1.25, "PBEsol": -1.14, "RPBE": -1.17, "optB86b-vdW": -1.17}, "N-rich": {"r²SCAN": -2.27, "PBEsol": -2.21, "RPBE": -1.61, "optB86b-vdW": -2.25}}, "agreement": "r²SCAN, PBEsol, RPBE and optB86b-vdW put its value against pure Mo from -1.25 to -1.14 eV, a spread of 9% of r²SCAN's value.", "in r²SCAN": {"guest's nearest atoms' distances, Å": {"N": [2.16, 2.18, 2.19, 2.19, 2.2, 2.27], "Mo": [2.65, 2.65]}, "guest's Bader charge, e": 1.83, "guest's Bader volume, Å³": 10.3, "guest's moment, μB": 0.0, "relaxation volume, Å³": 1.7, "those distances in the perfect crystal, Å": {"N": [2.15, 2.18, 2.18, 2.18, 2.18, 2.22], "Mo": [2.65, 2.65]}, "guest's distance from the site, Å": 0.02, "largest move of a host atom, Å": 0.07, "strain energy of the fixed cell, eV": 0.0, "atoms around the guest (x y z from it, Å)": "N 1.53 0.01 1.52; N 1.32 1.43 -0.99; N -1.47 -1.45 0.73; N -1.49 1.44 0.70; N 1.37 -1.43 -0.95; N -1.33 -0.03 -1.84; Mo 0.04 1.39 2.25; Mo 0.04 -1.40 2.26; Mo -2.80 -0.05 -0.28; Mo 2.82 0.05 -0.25; Mo 0.02 2.90 0.03; Mo 0.02 -2.92 0.03; Mo 0.04 -1.50 -2.76; Mo 0.03 1.46 -2.79; N -1.31 0.01 3.23"}}, "added, as an interstitial": {"solution energy, eV": {"r²SCAN": 6.92, "PBEsol": 7.13, "RPBE": 6.45, "optB86b-vdW": 6.86}, "agreement": "r²SCAN, PBEsol, RPBE and optB86b-vdW put it from 6.45 to 7.13 eV, a spread of 10% of r²SCAN's value.", "in r²SCAN": {"form": "The guest is on a site of Mo, 0.04 Å from its centre. An atom of Mo (2.7 Å from the guest) lies off the sites, 1.9 Å from an atom of N.", "guest's nearest atoms' distances, Å": {"N": [2.15, 2.15, 2.16, 2.19, 2.27, 2.31], "Mo": [2.68, 2.79]}, "guest's Bader charge, e": 1.8, "guest's Bader volume, Å³": 10.4, "guest's moment, μB": 0.0, "relaxation volume, Å³": 24.9, "atoms around the guest (x y z from it, Å)": "N -1.28 -1.43 0.96; N -1.46 -0.03 -1.58; N -1.33 1.41 0.95; N 1.51 -1.52 -0.43; N 1.54 1.54 -0.65; N 1.38 0.02 1.85; Mo 1.90 -0.18 -1.89; Mo -2.78 -0.06 0.21; Mo -0.03 1.57 -2.38; Mo 0.01 2.85 0.03; Mo 2.91 0.03 0.45; Mo 0.01 -2.94 0.04; Mo -0.05 -1.64 -2.48; Mo 0.00 1.38 2.73; Mo 0.00 -1.38 2.76", "strain energy of the fixed cell, eV": 0.71}}}, "compared": {"Mo-rich": {"lowest of these sites": {"r²SCAN": "Mo site", "PBEsol": "Mo site", "RPBE": "Mo site", "optB86b-vdW": "Mo site"}, "each route's highest saddle over the guest on its lowest site, eV": {"as an interstitial": {"r²SCAN": 10.72, "PBEsol": 10.96, "RPBE": 10.12, "optB86b-vdW": 10.62}, "by Mo vacancies": {"r²SCAN": 3.69, "PBEsol": 4.18, "RPBE": 3.23, "optB86b-vdW": 4.02}}, "lowest of these routes": {"r²SCAN": "by Mo vacancies", "PBEsol": "by Mo vacancies", "RPBE": "by Mo vacancies", "optB86b-vdW": "by Mo vacancies"}}, "N-rich": {"lowest of these sites": {"r²SCAN": "Mo site", "PBEsol": "Mo site", "RPBE": "Mo site", "optB86b-vdW": "Mo site"}, "each route's highest saddle over the guest on its lowest site, or in a pair with a vacancy where that lies lower, eV": {"as an interstitial": {"r²SCAN": 11.99, "PBEsol": 12.2, "RPBE": 10.66, "optB86b-vdW": 11.86}, "by Mo vacancies": {"r²SCAN": 2.91, "PBEsol": 3.27, "RPBE": 2.89, "optB86b-vdW": 3.12}}, "such a pair's depth under the lowest site, with its vacancy paid for and with no clusters, eV": {"on Mo sites": {"r²SCAN": 0.25, "PBEsol": 0.16, "RPBE": 0.1, "optB86b-vdW": 0.17}}, "lowest of these routes": {"r²SCAN": "by Mo vacancies", "PBEsol": "by Mo vacancies", "RPBE": "by Mo vacancies", "optB86b-vdW": "by Mo vacancies"}}}, "notes_on_the_results": {"doubts": ["With the quicker settings the perfect supercell distorts by itself, and gains 0.07 eV. Its defects may distort it differently, so their energies are uncertain by about that much.", "The route as an interstitial has doubts, which its own record lists.", "The route by Mo vacancies has doubts, which its own record lists."]}, "run_times": ["r²SCAN relaxation of the perfect supercell, in our DFT code (96 atoms): 48 s on 16 vCPUs (AMD EPYC).", "r²SCAN single points at the full cutoff, on the fine mesh with a search for lower electronic states, and on the coarse mesh, in our DFT code (96 atoms): 607 s on 16 vCPUs (AMD EPYC).", "single points in PBEsol, RPBE, optB86b-vdW, in our DFT code (96 atoms): 63 s on 8 vCPUs (AMD EPYC).", "relaxations of a reference crystal or molecule in each functional, in our DFT code, 8 runs (1 to 8 atoms): 6 to 66 s each on 8 vCPUs (AMD EPYC).", "a search for single sites' forms with the learned potential PET-OMat-S 1.0, which only proposes structures (96 atoms): 40 s on 4 vCPUs (AMD EPYC).", "r²SCAN relaxations of one site, in our DFT code (96 atoms): 276 s on 8 vCPUs (Intel Xeon 6975P-C).", "r²SCAN single points at the full cutoff, on the fine mesh with a search for lower electronic states, and on the coarse mesh, in our DFT code, 8 runs (96 to 97 atoms): 30 to 50 s each on one H100.", "single points in PBEsol, RPBE, optB86b-vdW, in our DFT code, 2 runs (96 to 97 atoms): 13 to 29 s each on one H100.", "a search for forms and paths with the learned potential PET-OMat-S 1.0, which only proposes structures (97 atoms): 3,394 s on 8 vCPUs (AMD EPYC).", "a stretch of the search for the lowest path, which is many r²SCAN relaxations and elastic bands, in our DFT code (97 atoms): 1,061 s on one H100."]}